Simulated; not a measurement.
{"formula": "RbKPuBr6", "space_group": "Cc", "property": "magnetic ground state among collinear orders", "method": {"name": "r²SCAN+U (U = 1 eV on Pu)", "program": "dft", "known_error": "Our tests don't give its error for the magnetic order of a compound of Np or Pu, and it can choose the wrong order, or give one to a crystal that really has none."}, "notes": ["The moments are spins alone, and a site's is that within a sphere whose radius is about 0.4 of its atom's shortest bond.", "A label such as Br1 counts that element's sites, in the structure's order.", "The values with spin–orbit coupling rest on a further run, with no atom moved and the spins started along c. All the others leave it out. A small change in an actinide's spin doesn't show that the coupling matters little.", "The moments on plutonium are the spins alone, without the orbital moment, which opposes the spin and is usually as large or larger. The real moments on plutonium, and their order, may be quite different, or they may vanish."], "caution": "Some of these results are doubtful; see the notes after them.", "structure": {"cell": {"a": 7.71, "b": 13.637, "c": 12.43, "beta": 90.74}, "sites": [["Rb", "4a", 0, 0.0219, 0], ["K", "4a", 0.0118, 0.3214, 0.2575], ["Pu", "4a", 0.0052, 0.3541, 0.8763], ["Br", "4a", 0.0655, 0.1768, 0.7762], ["Br", "4a", 0.2163, 0.1014, 0.2501], ["Br", "4a", 0.2279, 0.4588, 0.7465], ["Br", "4a", 0.2712, 0.3044, 0.0168], ["Br", "4a", 0.2912, 0.2453, 0.5161], ["Br", "4a", 0.4524, 0.0313, 0.9779]], "relaxed_in": "r²SCAN+U (U = 1 eV on Pu)", "starting_structure": "a calculated one from the Alexandria database"}, "values": {"magnetic_order": "ferromagnetic", "kind_of_order_is_decided_in_this_method": false, "net_moment_μB_per_formula_unit": 4.0, "magnetisation_T": 0.14, "site_moments_μB": {"Pu": 4.03, "Br1": -0.04, "Br5": -0.04, "Br2": -0.04, "Br4": -0.04, "Br3": -0.04, "Br6": -0.04}, "with_spin_orbit": {"sizes_of_spin_moments_μB": {"Pu": 3.83}, "net_spin_moment_μB_per_formula_unit": 3.87}, "without_it_on_the_same_k_points": {"sizes_of_spin_moments_μB": {"Pu": 4.03}, "net_spin_moment_μB_per_formula_unit": 4.0}, "list_of_orders": [{"order": "spins opposed in none of the Pu–Pu pairs at 7.38 Å, all at 7.71 Å and half at 7.81 Å", "energy_meV_per_magnetic_atom": -0.1}, {"order": "spins opposed in half of the Pu–Pu pairs at 7.38 Å, all at 7.71 Å and none at 7.81 Å", "energy_meV_per_magnetic_atom": 0.0}, {"order": "parallel spins", "energy_meV_per_magnetic_atom": 0}, {"order": "spins opposed in half of the Pu–Pu pairs at 7.38 Å, all at 7.71 Å and all at 7.81 Å", "energy_meV_per_magnetic_atom": 0.0}, {"order": "spins opposed in all of the Pu–Pu pairs at 7.38 Å, all at 7.71 Å and half at 7.81 Å", "energy_meV_per_magnetic_atom": 0.1}]}, "ground_state": {"method": "r²SCAN+U", "program": "dft", "energy_above_hull_meV_per_atom": 11}, "notes_on_the_results": {"notes": ["By their coarse meshes of k-points, the list's energies can be several meV off.", "The crystal's relaxation moved far from the starting structure.", "The crystal's relaxation began in space group P-31c with 18 atoms in the primitive cell, and didn't keep that symmetry.", "The magnetic order is undecided, since the lowest states are too close to rank with confidence. One of them has opposed spins and no net moment, and the values are for another. The spins lie 7.4 Å or more apart and hardly couple, so they would be paramagnetic at all but the lowest temperatures.", "No state is clearly lower than this one, of those found from 14 collinear starts. The list's distances and energies, per Pu, are from rougher runs with fewer k-points, on the structure relaxed from parallel spins. With the full k-points, and relaxed only where that promised a gain, the best other state lies 0.1 meV per Pu lower. That is so slight that parallel spins are shown by convention. In the rougher runs, an opposed order at +0.6 meV per Pu has a gap in r²SCAN+U that is 0.12 eV wider than parallel spins'. The list leaves out further states, from +0.1 up.", "The electrons with a U may settle in several states, and this is the lowest that a search found in this cell. The orbitals with a U have less symmetry than the starting structure, and the atoms were free to follow. An order of f orbitals can distort a crystal far more here than it really does."]}}